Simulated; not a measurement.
{"fragment": "Cl", "formula": "Cl", "covered_by": "B*, 24 in the cell, or 23.6 a nm²", "face": "Ru(0001)", "about": "Part of a network of reactions for the thermal atomic layer deposition of Ru on itself. The slab was cut from the crystal at rev-vdW-DF2's lattice (a = 2.711, c = 4.276 Å), and is 6.4 Å thick, with its lowest 50% of atoms held. In rev-vdW-DF2's tests of this slab with Cl, CO and an adatom, a finer k-mesh than the energies' moved an energy of adsorption by up to 0.01 eV (0.5%), a wider cell (where the site was the same) by 0.01 eV (0.6%), and more held layers by 0.07 eV (3.3%), where the percentages are of those energies' mean size.", "method": "Plane-wave PAW DFT in our DFT code. rev-vdW-DF2 made the structures and vibrations, from starts that learned potentials proposed, and r²SCAN+rVV10, optB88-vdW and RPBE are single points on those structures. optB88-vdW is close kin to rev-vdW-DF2, so their agreement shows little. RPBE has no dispersion, so it binds large fragments too weakly, to the slab and to each other. A star marks what is adsorbed. Energies are electronic, with no zero-point energy unless they say so. PET-MAD ran with D3 dispersion. The slab is Ru64, with its lowest 32 atoms held, in a cell of 1.02 nm² by 25 Å, with a dipole correction. Its k-mesh is 2×2 shifted for structures and 3×3 shifted for energies, which are extrapolated from a Gaussian smearing of 0.2 eV. Each energy had a search for lower electronic states. rev-vdW-DF2's also tested for a magnet, and the other methods have spin only where it found one. In a bond or a structure the slab's atoms are marked (s) and the layer's (l), and z is from the slab's highest atom under the layer alone. Atoms count as bonded within 1.22 times the sum of their covalent radii plus 0.1 Å, and hollows of different stacking aren't told apart. Wavenumbers are with the slab held still, so by the reduced mass the stretch of a bond to one of its atoms is too low, by up to about half where that atom is much the lighter. The layer is held still too, so the stretch of a heavy atom's bond to one of its light atoms can be several times too low. The layer serves as the surface. Its atoms stay near their places in the lowest arrangement found in which all touch the slab, and none of the slab's moves by over about 1.8 Å. Each energy is taken against that layer alone. Whatever the equation names is added to the whole layer. Whether such a layer would form, or last at a process's temperature, isn't tested here.", "the_layer_alone_in_rev-vdW-DF2": {"copies_by_their_bonds": {"B to 3 Ru": 14, "B to 2 Ru": 7, "B to 1 Ru": 3}, "contacts_of_bonding_length_between_copies": {"B–B": 40}}, "known_errors": ["Against 9 binding energies of H, O and small molecules on Ru, Rh and Ir, derived from measurements, the mean absolute error was 0.33 eV (29% of the mean size) in rev-vdW-DF2, 0.49 (43%) in r²SCAN+rVV10, 0.33 (29%) in optB88-vdW and 0.29 (25%) in RPBE. In rev-vdW-DF2, all of them were too strong. RPBE's error is mostly that of NH₃ and two alkanes, which it binds too weakly or not at all. In rev-vdW-DF2, 7 differences between them of over 0.2 eV (0.61 on average) were 25% off, and 100% had the right sign. So rev-vdW-DF2 missed our pass mark (0.2 eV and 25%, with differences under 50% off and 85% right in sign). Trends between faces are barely tested. No measured case had a halogen, a precursor or a large ligand, or was on Mo or a compound.", "That check is of clean faces. Among spectators only two values were checked, water's binding among O on Ru and CO's barrier to burning among O on Rh (with 0.44 of a layer, against the measured 0.5), and the mean absolute error was 0.18 eV (20% of the mean size) in rev-vdW-DF2, 0.33 (37%) in r²SCAN+rVV10, 0.18 (21%) in optB88-vdW and 0.27 (30%) in RPBE. These are too few for a pass.", "A lower arrangement may exist. A fragment that is no step's reactant has seldom had such a start.", "Of 161 random states and tops on covered faces, a search twice as long from another seed found one lower by over 0.1 eV for 29 (18%), by 1.12 eV at most, and only a higher one for 25. It found one for 1 of the 2 that had none.", "In 14 random cases with no spin in the narrower cells, VASP's r²SCAN+rVV10 gave the saddles' heights over their two ends within 0.008 eV of this program's on average (1.0% of their mean size), and 0.04 eV at worst."], "search": "The learned potential PET-MAD relaxed 32 starts. Another learned potential relaxed the lowest again, with more starts. DFT relaxed 2 of the proposed structures.", "reaction": "Cl(g) → Cl*", "its_energy_eV": {"covered": {"rev-vdW-DF2": -3.37, "r²SCAN+rVV10": -3.33, "optB88-vdW": -3.38, "RPBE": -3.06, "range": "0.32 eV, 10% of their mean size (0.05 eV without RPBE)", "signs": "agree"}, "clean": {"rev-vdW-DF2": -4.03, "r²SCAN+rVV10": -4.2, "optB88-vdW": -3.94, "RPBE": -3.39}}, "rise_from_the_clean_face_eV": {"rev-vdW-DF2": 0.65, "r²SCAN+rVV10": 0.87, "optB88-vdW": 0.56, "RPBE": 0.33, "range": "0.54 eV, 90% of their mean size (0.31 eV without RPBE)", "signs": "agree"}, "in_rev-vdW-DF2": {"bonded": "Cl to 1 B", "bonded_on_the_clean_face": "Cl to 3 Ru", "bonds_to_the_slab_Å": {"Cl1–B(l)": [1.79]}, "bader_charge_e": -0.67, "work_function_eV": {"the_layer_alone": 5.31, "with_it": 5.68}, "structure_Å": "Cl1 0.00 0.00 4.25; B(l) 0.07 0.01 2.47"}, "doubts": ["Some of these results are doubtful; see the notes after them."], "notes_on_the_results": {"doubts": ["Cl* moves distant atoms of the slab or the layer by up to 0.87 Å, so its energy may include a change of the face itself."]}, "run_times": ["a search for a fragment's layers with the learned potential PET-MAD (88 atoms): 1,464 s on 16 vCPUs (AMD EPYC).", "anneals by molecular dynamics, and relaxations with a learned potential, and not DFT (88 atoms): 87 s on one shared H100.", "relaxations with a learned potential, and not DFT, 2 runs (88 to 89 atoms): 2 to 7 s each on one shared H100.", "rev-vdW-DF2 relaxation of a slab in our DFT code, 7 runs (88 to 89 atoms): 61 to 340 s each on 16 vCPUs (AMD EPYC, Intel Xeon).", "rev-vdW-DF2 single point on a slab in our DFT code, with a search for lower electronic states, 4 runs (88 to 89 atoms): 57 to 448 s each on 16 vCPUs (AMD EPYC, Intel Xeon).", "a search for a fragment's poses with the learned potential PET-MAD (89 atoms): 144 s on 16 vCPUs (Intel Xeon).", "r²SCAN+rVV10 single point on a slab in our DFT code, with a search for lower electronic states, 2 runs (88 to 89 atoms): 228 to 493 s each on 16 vCPUs (AMD EPYC, Intel Xeon).", "optB88-vdW single point on a slab in our DFT code, with a search for lower electronic states, 2 runs (88 to 89 atoms): 52 to 177 s each on 16 vCPUs (Intel Xeon).", "RPBE single point on a slab in our DFT code, with a search for lower electronic states, 2 runs (88 to 89 atoms): 65 to 123 s each on 16 vCPUs (AMD EPYC, Intel Xeon).", "rev-vdW-DF2 force constants of an adsorbate by finite differences in our DFT code (89 atoms): 268 s on 16 vCPUs (AMD EPYC)."]}